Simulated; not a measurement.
{"material": "amorphous SiO₂/largely crystalline HfO₂ with an oxide layer of 50% Dy and 50% Zr, at 3.6×10¹⁴ cations/cm²", "family": "thinner and thicker dipole layers between amorphous silica and largely crystalline hafnia", "design": {"dopant": "Dy", "codopant": "Zr", "share": 50, "cations": 4}, "added_cations_1e14_per_cm2": {"Dy": 1.81, "Zr": 1.81}, "method": "Learned potentials made this structure. NEP89 quenched the two films, and PET-MAD relaxed them, and then, with every mass set to 25 u, melted the middle of the stack at 5000 K, held it at 3200 K for 4.5 ps, cooled it to 1400 K in 9 ps and then to 100 K, and relaxed it. r²SCAN in our DFT code at 500 eV (PAW, Γ point, dipole correction) then relaxed it for up to 12 steps, towards 0.12 eV/Å. Atoms tagged 0 stayed where the potentials put them, and those tagged 2 moved as one body. The undoped stacks' and crystalline oxides' values were calculated beforehand in our DFT code, with the same PAW files. A threshold shift is the vacuum step of a blank, which is the same stack with a layer of HfO₂, less this stack's. The learned potential is poor for open 4f shells, so it melted Y in place of Dy, and only the DFT relaxation tells the two apart. There Dy is trivalent, with its 4f electrons held in the core, so their levels are left out of the gap. The blank's layer has as many cations as this one. What HSE06 adds to the blank is taken from a blank with eight. No cell was tested for whether bonds still join the silica to the hafnia.", "check_against_measurements": "At this dose the method failed its check. With La, Al and Y, mean shifts from the blank were 0.165 V off, where predicting no shift gives 0.166, though the three came out in the measured order. From the stack with no layer, which wasn't the check's zero, they were 0.05 V off. The measured values were interpolated or scaled from other doses, and the other elements and quantities are unchecked at this one. Measured with Dy alone, in other stacks: about −0.25 V from a 1 nm cap, of which an unknown share reached the interface (Van Elshocht et al., Journal of Vacuum Science and Technology B 27, 209, 2009). No measured shift was compared for Zr.", "limits": "There is no silicon channel, gate metal or fixed charge, and the layer was put at the interface by hand. The potentials have no explicit long-range electrostatics. PET-MAD's energies favour large dipoles more than r²SCAN's do, so it probably exaggerates differences between layers. The slab's free faces can set its gap. The melt's height is fixed by an assumed volume for each oxide, which the added thickness mostly repeats.", "note": "This is one small glass. Its step scatters from glass to glass by 0.6 to 1.2 V, depending on the layer, so only the mean of many is a prediction. A state's shares are as our DFT code divides it among the atoms, and another division would give other shares.", "caution": "Some of these results are doubtful; see the notes after them.", "zero_of_the_shifts": "The blank only adds HfO₂ to HfO₂, which should shift nothing, yet its vacuum step lies 0.21 ± 0.05 V from that of the stack with no layer, for an unknown cause. So the zero of these shifts is unsure by about that much, and those from the blank were mostly more negative than the measured ones. This layer's mean shift is negative from the blank and positive from the stack with no layer, so the calculation doesn't show which way it moves a threshold.", "threshold_shift_of_all_cells_V": {"mean": -0.064, "standard_error": 0.065, "cells": 128, "mean_from_the_stack_with_no_layer": 0.15}, "r2SCAN": {"vacuum_step_hafnia_less_silica_eV": -1.395, "slab_gap_eV": 4.242, "highest_filled_state_shares": {"Si": 0.0, "O": 0.95, "Hf": 0.05, "Dy": 0.0, "Zr": 0.0}, "lowest_empty_state_shares": {"Si": 0.01, "O": 0.37, "Hf": 0.37, "Dy": 0.01, "Zr": 0.25}, "threshold_shift_V": 0.243, "largest_force_left_eV_per_angstrom": 0.097, "dopants": {"Dy": {"effective_coordination_number": 4.85, "oxygen_bond_angstrom": 2.267, "share_of_its_oxygens_on_Si": 0.75, "share_of_its_oxygens_on_Hf": 0.58}, "Zr": {"effective_coordination_number": 4.85, "oxygen_bond_angstrom": 2.053, "share_of_its_oxygens_on_Si": 0.4, "share_of_its_oxygens_on_Hf": 0.7}}, "Si_O_Si_bridges": 40, "oxygens_on_one_Si": 16, "O_O_bonds": 0}, "structure_from_the_learned_potentials": {"cell_angstrom": [10.5, 10.5, 28.0], "elements": "Si O O O O Si O Si O O O O O O O O Si O O O O Si Si O Si Si Si Si O O O O O O O O O Si O O O Si Si O O O Si O Si Si Si Si O O Si O O O O O O O Si Si O O Si Si O Si O O Hf O O O Hf O O Hf O Hf Hf Hf O O O Hf Hf Hf O O O O O O O O O O O Hf O Hf Hf O O O Hf Hf O Hf O Hf O O O O O Hf Hf O O O O O Hf O O O O Hf Hf O Hf O O O O O O O Hf Hf Dy O O Zr O O Dy O O Zr O", "tags": "11111001100110100000000001110111011111111100100110011011011010110000000121211111112121121212121212212222112111111121222221222111221221112222122211111111111", "positions_angstrom": [[4.963, 8.916, 12.954], [7.704, 4.465, 12.618], [10.056, 1.155, 11.648], [8.93, 7.189, 12.315], [4.093, 0.398, 10.207], [8.188, 0.898, 6.837], [1.486, 5.811, 5.188], [2.868, 10.382, 11.099], [6.343, 8.138, 12.173], [5.612, 6.841, 7.184], [10.018, 4.666, 8.447], [8.13, 2.756, 10.52], [2.154, 4.679, 12.081], [2.063, 1.444, 7.808], [8.451, 9.104, 10.649], [3.98, 1.221, 5.859], [5.26, 0.381, 6.43], [0.76, 6.857, 7.503], [5.217, 0.581, 8.03], [10.128, 4.132, 5.941], [8.543, 2.496, 7.164], [6.962, 6.324, 7.983], [1.515, 7.2, 6.097], [6.756, 0.891, 6.025], [4.861, 9.972, 9.139], [10.412, 6.838, 12.918], [9.704, 2.323, 10.564], [0.744, 1.168, 12.723], [9.312, 0.175, 5.863], [5.621, 3.359, 11.836], [7.493, 1.693, 12.726], [1.589, 5.751, 9.745], [3.102, 7.544, 6.311], [2.222, 0.889, 12.181], [8.938, 2.953, 14.878], [3.659, 9.228, 11.976], [6.207, 9.386, 9.752], [1.633, 3.348, 17.908], [1.639, 10.3, 9.986], [10.331, 1.714, 9.205], [6.499, 5.702, 9.412], [4.99, 3.549, 13.405], [1.259, 4.335, 5.901], [4.125, 8.691, 8.446], [1.155, 7.091, 11.911], [7.865, 5.227, 7.118], [2.407, 1.551, 6.178], [8.297, 9.417, 13.473], [0.735, 4.06, 12.495], [0.943, 5.465, 8.324], [9.067, 4.085, 7.196], [7.7, 9.154, 9.172], [0.347, 0.294, 13.995], [0.387, 9.993, 7.727], [8.009, 8.556, 12.14], [10.405, 5.219, 13.298], [1.448, 0.438, 5.482], [0.805, 2.698, 13.428], [6.194, 3.128, 14.493], [7.754, 7.709, 8.416], [10.499, 3.622, 11.126], [8.077, 10.421, 8.182], [7.279, 3.04, 11.902], [2.241, 6.068, 11.184], [0.643, 8.482, 5.544], [5.111, 9.277, 6.106], [0.287, 9.986, 6.104], [4.492, 8.036, 6.989], [2.027, 2.975, 5.444], [0.948, 0.635, 8.728], [1.867, 4.512, 7.404], [4.844, 5.164, 13.517], [8.434, 9.681, 21.274], [4.499, 4.636, 16.574], [4.553, 9.674, 22.76], [5.68, 2.604, 18.57], [10.089, 0.94, 18.799], [8.574, 0.402, 15.457], [0.113, 7.627, 14.327], [7.845, 4.564, 14.683], [8.754, 6.517, 18.913], [4.766, 7.88, 18.677], [0.599, 0.919, 22.371], [4.416, 6.303, 15.237], [7.319, 0.932, 20.99], [3.725, 8.007, 16.96], [6.612, 6.216, 15.376], [5.85, 0.927, 22.384], [7.781, 6.36, 17.12], [3.191, 6.165, 21.28], [3.45, 9.584, 19.157], [1.744, 9.667, 22.798], [6.14, 1.323, 16.379], [4.553, 6.168, 22.761], [3.604, 6.153, 19.17], [1.746, 6.164, 22.798], [8.757, 9.783, 19.124], [6.998, 6.18, 22.812], [1.748, 2.666, 22.797], [0.921, 2.393, 18.967], [4.603, 4.424, 20.796], [0.601, 7.918, 22.375], [4.599, 0.922, 20.799], [0.6, 4.417, 22.374], [4.907, 0.609, 18.61], [3.77, 2.679, 13.916], [4.556, 2.676, 22.753], [1.63, 2.662, 16.359], [10.461, 1.784, 15.462], [2.221, 9.456, 17.444], [1.057, 4.825, 17.63], [6.946, 0.905, 14.436], [2.446, 5.916, 15.15], [9.865, 8.211, 18.672], [9.846, 0.931, 20.787], [3.189, 3.288, 18.451], [9.85, 7.926, 20.791], [4.603, 7.917, 20.802], [9.803, 9.681, 22.745], [5.85, 4.427, 22.386], [8.436, 6.18, 21.279], [7.432, 4.302, 16.942], [7.321, 7.929, 20.994], [6.999, 2.678, 22.806], [6.996, 9.678, 22.803], [0.559, 10.348, 16.407], [4.787, 4.615, 18.569], [8.793, 8.189, 16.771], [2.072, 0.917, 20.983], [9.805, 6.175, 22.752], [8.411, 2.301, 19.236], [8.434, 2.681, 21.275], [3.189, 9.668, 21.281], [5.964, 9.525, 18.486], [7.506, 2.466, 17.494], [9.489, 1.939, 17.163], [9.848, 4.429, 20.79], [2.077, 7.916, 20.99], [7.321, 4.434, 20.995], [2.073, 4.416, 20.984], [0.847, 9.738, 18.913], [9.807, 2.677, 22.747], [5.852, 7.924, 22.388], [3.189, 2.669, 21.276], [5.732, 5.904, 11.362], [6.027, 6.346, 18.227], [0.905, 7.75, 17.248], [0.789, 6.087, 16.122], [3.507, 0.589, 17.136], [3.755, 6.498, 11.066], [4.019, 2.506, 16.044], [4.468, 7.837, 14.012], [5.533, 10.233, 13.689], [9.65, 9.254, 15.22], [9.264, 5.644, 15.774]]}, "structure_after_r2SCAN": {"cell_angstrom": [10.5, 10.5, 28.0], "elements": "Si O O O O Si O Si O O O O O O O O Si O O O O Si Si O Si Si Si Si O O O O O O O O O Si O O O Si Si O O O Si O Si Si Si Si O O Si O O O O O O O Si Si O O Si Si O Si O O Hf O O O Hf O O Hf O Hf Hf Hf O O O Hf Hf Hf O O O O O O O O O O O Hf O Hf Hf O O O Hf Hf O Hf O Hf O O O O O Hf Hf O O O O O Hf O O O O Hf Hf O Hf O O O O O O O Hf Hf Dy O O Zr O O Dy O O Zr O", "tags": "11111001100110100000000001110111011111111100100110011011011010110000000121211111112121121212121212212222112111111121222221222111221221112222122211111111111", "positions_angstrom": [[4.913, 8.755, 12.845], [7.594, 4.339, 12.489], [10.014, 1.073, 11.561], [8.895, 7.058, 12.228], [4.079, 0.38, 10.221], [8.188, 0.898, 6.837], [1.486, 5.811, 5.188], [2.851, 10.287, 11.065], [6.309, 7.99, 12.084], [5.612, 6.841, 7.184], [10.018, 4.666, 8.447], [8.07, 2.665, 10.401], [2.111, 4.541, 12.033], [2.063, 1.444, 7.808], [8.445, 9.043, 10.634], [3.98, 1.221, 5.859], [5.26, 0.381, 6.43], [0.76, 6.857, 7.503], [5.217, 0.581, 8.03], [10.128, 4.132, 5.941], [8.543, 2.496, 7.164], [6.962, 6.324, 7.983], [1.515, 7.2, 6.097], [6.756, 0.891, 6.025], [4.861, 9.972, 9.139], [10.356, 6.709, 12.876], [9.646, 2.265, 10.509], [0.672, 1.032, 12.668], [9.312, 0.175, 5.863], [5.52, 3.242, 11.696], [7.376, 1.538, 12.542], [1.582, 5.718, 9.744], [3.102, 7.544, 6.311], [2.165, 0.693, 12.209], [8.792, 2.76, 14.694], [3.629, 9.066, 11.845], [6.213, 9.407, 9.752], [1.475, 3.146, 17.784], [1.634, 10.266, 9.948], [10.328, 1.715, 9.156], [6.504, 5.68, 9.394], [4.872, 3.387, 13.264], [1.259, 4.335, 5.901], [4.125, 8.691, 8.446], [1.145, 6.972, 11.938], [7.865, 5.227, 7.118], [2.407, 1.551, 6.178], [8.206, 9.266, 13.419], [0.688, 3.942, 12.456], [0.943, 5.465, 8.324], [9.067, 4.085, 7.196], [7.699, 9.15, 9.163], [0.197, 0.157, 13.914], [0.387, 9.993, 7.727], [7.966, 8.419, 12.071], [10.359, 5.094, 13.274], [1.448, 0.438, 5.482], [0.745, 2.564, 13.362], [6.094, 2.966, 14.324], [7.754, 7.709, 8.416], [10.401, 3.567, 11.103], [8.077, 10.421, 8.182], [7.175, 2.911, 11.762], [2.231, 5.963, 11.193], [0.643, 8.482, 5.544], [5.111, 9.277, 6.106], [0.287, 9.986, 6.104], [4.492, 8.036, 6.989], [2.027, 2.975, 5.444], [0.948, 0.635, 8.728], [1.867, 4.512, 7.404], [4.72, 4.992, 13.428], [8.243, 9.461, 21.15], [4.358, 4.44, 16.44], [4.362, 9.454, 22.636], [5.507, 2.395, 18.429], [9.906, 0.743, 18.668], [8.425, 0.258, 15.406], [-0.003, 7.49, 14.293], [7.718, 4.397, 14.565], [8.588, 6.298, 18.799], [4.582, 7.674, 18.552], [0.408, 0.7, 22.247], [4.283, 6.136, 15.136], [7.128, 0.712, 20.867], [3.562, 7.813, 16.826], [6.484, 6.027, 15.253], [5.66, 0.707, 22.26], [7.634, 6.157, 17.016], [3.0, 5.946, 21.156], [3.264, 9.368, 19.034], [1.553, 9.448, 22.674], [5.983, 1.181, 16.18], [4.362, 5.949, 22.638], [3.439, 5.946, 19.039], [1.555, 5.945, 22.674], [8.586, 9.563, 18.994], [6.808, 5.961, 22.688], [1.557, 2.446, 22.674], [0.789, 2.151, 18.833], [4.412, 4.205, 20.672], [0.41, 7.698, 22.251], [4.408, 0.702, 20.675], [0.409, 4.198, 22.25], [4.716, 0.411, 18.51], [3.672, 2.491, 13.773], [4.365, 2.457, 22.629], [1.5, 2.482, 16.234], [10.307, 1.637, 15.367], [2.048, 9.276, 17.336], [0.874, 4.618, 17.517], [6.856, 0.781, 14.285], [2.315, 5.743, 15.037], [9.707, 8.003, 18.571], [9.655, 0.712, 20.663], [3.028, 3.109, 18.321], [9.66, 7.706, 20.667], [4.412, 7.697, 20.678], [9.612, 9.461, 22.621], [5.659, 4.208, 22.262], [8.246, 5.961, 21.156], [7.3, 4.092, 16.813], [7.13, 7.709, 20.87], [6.808, 2.459, 22.682], [6.805, 9.459, 22.679], [0.373, 10.196, 16.343], [4.625, 4.413, 18.446], [8.634, 7.987, 16.676], [1.882, 0.698, 20.859], [9.614, 5.956, 22.629], [8.216, 2.055, 19.111], [8.244, 2.462, 21.151], [2.998, 9.448, 21.157], [5.77, 9.336, 18.356], [7.337, 2.258, 17.359], [9.352, 1.836, 17.058], [9.657, 4.209, 20.666], [1.886, 7.696, 20.866], [7.13, 4.214, 20.872], [1.882, 4.197, 20.861], [0.673, 9.539, 18.812], [9.616, 2.457, 22.623], [5.661, 7.705, 22.265], [2.998, 2.449, 21.152], [5.725, 5.768, 11.342], [5.853, 6.157, 18.081], [0.755, 7.558, 17.146], [0.652, 5.904, 16.01], [3.343, 0.4, 17.02], [3.746, 6.378, 11.07], [3.892, 2.313, 15.905], [4.424, 7.685, 13.915], [5.459, 10.097, 13.544], [9.489, 9.102, 15.164], [9.128, 5.46, 15.663]]}, "notes_on_the_results": {"known_limit": "Where our DFT code holds a lanthanide's 4f shell in the core, it uses pslibrary's PAW files with an added f projector. That projector was set by agreement with VASP, so a repeat in VASP isn't wholly independent. "}, "run_times": ["melt and quench of 2 cells with the learned potential PET-MAD, 64 runs (155 atoms): 1,913 to 5,503 s each on 4 vCPUs (AMD EPYC, Intel Xeon).", "r²SCAN relaxation in our DFT code, 128 runs (155 atoms): 96 to 713 s each on 16 vCPUs (AMD EPYC, Intel Xeon).", "HSE06 single point in our DFT code, 4 runs (155 atoms): 552 to 812 s each on 16 vCPUs (AMD EPYC)."]}